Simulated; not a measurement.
{"formula": "Fe3S4", "space_group": "P-1", "property": "orbital make-up of the electronic states", "method": {"name": "r²SCAN, with Löwdin's projections of the states", "program": "our DFT code", "known_error": "In our tests on 61 crystals, our DFT code and VASP agreed within 0.05 eV on a centre and 1 point on a share nine times in ten, but another choice of orbitals often changes a share by 10 to 60% of itself, and typically moves a centre by 0.1 eV, or by 0.3 for an early metal's d and 0.7 for a metal's p."}, "notes": ["Our DFT code projects the states on free atoms' orbitals, made orthogonal by Löwdin's method, and our own script averages over energy, so counts and shares are approximate.", "A shell's centre is the mean energy of the middle 80% of its filled states, over all its element's atoms, and its marks are the means around their 10% and 90% points. Its count includes its share of the bonds, so a formally empty shell has one too.", "Energies are from the Fermi level, and states are counted down to −12 eV, or −17 for S 3p. A shell may have gaps between its marks, so its centre is a mean and needn't be a level. Weight in a distant band can pull a mark far out, and the centre too.", "Densities of states are of both spins, and are converged to about 5%, except beside narrow peaks and in dips. Those at the Fermi level are averaged over about 0.1 eV, so beside a steep edge they take in its tail.", "The rest of the states lies in shells that aren't named, such as most elements' outer s, or in no orbital, as between the atoms. Most metals' empty p shells aren't projected on, so their neighbours' counts and shares take in part of that weight.", "The remaining notes are on the crystal's structure and ground state.", "Without a U, r²SCAN can turn an insulating sulfide or selenide with moments into a metal, as r²SCAN did GaV₄S₈ in our tests, though most such metals had no gap in HSE06 either.", "r²SCAN can give a metal moments that are too large, or that the real one lacks, and can choose the wrong order."], "caution": "The crystal's structure or ground state is in some doubt; see the notes after the results.", "structure": {"cell": {"a": 6.275, "b": 6.287, "c": 6.451, "alpha": 94.99, "beta": 90.99, "gamma": 93.75}, "sites": [["Fe", "2i", 0.0453, 0.2178, 0.4005], ["Fe", "2i", 0.1102, 0.4441, 0.8154], ["Fe", "2i", 0.2858, 0.5945, 0.4474], ["S", "2i", 0.1189, 0.855, 0.2847], ["S", "2i", 0.2197, 0.3808, 0.1337], ["S", "2i", 0.2691, 0.7679, 0.7763], ["S", "2i", 0.3565, 0.2796, 0.6122]], "relaxed_in": "r²SCAN", "starting_structure": "a calculated one from the Open Quantum Materials Database"}, "values": {"filled_shells": {"Fe 3d": {"electrons_per_atom": 6.4, "centre_eV": -3.67, "lower_mark_eV": -5.7, "upper_mark_eV": -1.1}, "S 3p": {"electrons_per_atom": 4.6, "centre_eV": -3.98, "lower_mark_eV": -6.3, "upper_mark_eV": -1.3}}, "states_at_the_fermi_level_per_eV_per_atom": 0.33, "mean_states_per_eV_per_atom_in_ranges_from_the_fermi_level": {"−1.5 to 0 eV": 0.49, "−0.3 to 0 eV": 0.22, "0 to 0.3 eV": 0.58, "0 to 1.5 eV": 0.93}, "shares_at_the_fermi_level_percent": {"Fe 3d": 55, "S 3p": 41, "the rest": 5}, "states_at_the_fermi_level_per_eV_per_atom_of_its_element": {"Fe 3d": 0.42, "S 3p": 0.23}}, "ground_state": {"method": "r²SCAN", "program": "our DFT code", "energy_above_hull_meV_per_atom": 126, "magnetic_order": "ferrimagnetic"}, "notes_on_the_results": {"notes": ["Within 1.5 eV of the Fermi level the density of states, per eV and atom and averaged over about 0.1 eV, is highest (1.52) at +1.00 eV. It stays above half of that from +0.43 to +1.28 eV. Within 1.5 eV of the Fermi level it is lowest (0.19) at −0.15 eV.", "The remaining notes are on the crystal's structure and ground state.", "The crystal's relaxation began in space group R-3 with 14 atoms in the primitive cell, and didn't keep that symmetry.", "Another structure of this formula, one from the Materials Project in space group Fd-3m, lies 114 meV per atom below the crystal."]}, "run_times": {"this_property": ["Our DFT code, r²SCAN single point with density of states (14 atoms, 6×6×6 k-mesh, 1,210-point k-mesh for the density of states, spin-polarised): 3.4 min on 16 vCPUs (AMD EPYC)."]}}